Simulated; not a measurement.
{"formula": "ZrFe6Al6", "space_group": "Immm", "property": "plasma frequency and Fermi velocity", "method": {"name": "r²SCAN", "program": "The DFT code and BoltzTraP2 26.3.1", "known_error": "In our tests on 28 metals, its plasma frequencies missed the measured ones by 13% in the median and were mostly too high, most of all in the magnets Fe and FeSn, at 1.7 and 2.6 times the measured."}, "notes": ["BoltzTraP2 interpolated the bands from 463 irreducible k-points. The sums over the Fermi surface are at 300 K, without spin–orbit coupling. The plasma frequency is Drude's, unscreened. All electrons are taken to have one mean free path λ, which isn't calculated. Correlations that make electrons heavier are left out.", "These are the figures of the magnetic order that is given, and can change much with that order.", "The remaining notes are on the crystal's structure and ground state.", "r²SCAN can give a metal moments that are too large, or that the real one lacks, and can choose the wrong order."], "values": {"plasma_frequency_eV": 3.01, "rms_fermi_velocity_1e5_m_per_s": 3.28, "resistivity_times_mean_free_path_1e-16_ohm_m2": 19.9, "lowest_plasma_frequency_eV": 2.27, "highest_plasma_frequency_eV": 4.04, "resistivity_times_mean_free_path_along_best_axis_1e-16_ohm_m2": 11.9, "resistivity_times_mean_free_path_along_worst_axis_1e-16_ohm_m2": 30.4, "spin_polarisation_of_current_percent": 3}, "structure": {"cell": {"a": 4.925, "b": 8.499, "c": 8.518}, "sites": [["Zr", "2a", 0, 0, 0], ["Fe", "4h", 0, 0.2604, 0.5], ["Fe", "8k", 0.25, 0.25, 0.25], ["Al", "4g", 0, 0.3351, 0], ["Al", "4i", 0, 0, 0.3442], ["Al", "4j", 0.5, 0, 0.1866]], "relaxed_in": "r²SCAN", "starting_structure": "a calculated one from the Materials Project"}, "ground_state": {"method": "r²SCAN", "program": "dft", "energy_above_hull_meV_per_atom": 0, "magnetic_order": "ferromagnetic"}, "notes_on_the_results": {"notes": ["The plasma frequency is 4.04 eV along b, 2.41 along c and 2.27 along a, with a root mean square of 3.01.", "The resistivity times λ is 11.9 × 10⁻¹⁶ Ω m² along b, 29.8 along c and 30.4 along a, with a harmonic mean of 19.9.", "The mean plasma frequency is 2.16 eV for the majority spin and 2.10 eV for the minority spin, which add in squares. In these sums the two spins have 0.20 and 0.24 states per eV and atom, with root-mean-square velocities of 3.48 and 3.11 × 10⁵ m/s. With one relaxation time, the current's spin polarisation is 3%, in favour of the majority spin."]}, "run_times": {"this_property": ["r²SCAN single point with band energies, 5 runs (13 atoms, 576 k-points, spin-polarised): from 21 s (bands at 72 k-points) to 58 s (bands at 320 k-points) on 16 vCPUs (AMD EPYC), summing to 3.4 min.", "BoltzTraP2, band interpolation and Boltzmann transport, 3 runs (13 atoms, 13 bands): from 4 s (72 irreducible k-points) to 7 s (463 irreducible k-points) on 4 vCPUs (AMD EPYC), summing to 16 s.", "Together these used 56 vCPU-minutes."]}}